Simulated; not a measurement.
{"formula": "LaIr3Si2", "space_group": "Imma", "property": "electric field gradients and quadrupole couplings", "method": {"name": "r²SCAN", "program": "our DFT code", "known_error": "These runs use's own PAW data, which differ from the ground state's."}, "notes": ["The gradients are for atoms at rest. Vzz is the tensor's principal value of largest size. A coupling is the size of eQVzz/h, for the isotope's tabulated quadrupole moment Q (Stone, IAEA, INDC(NDS)-0833, 2021). A site's number counts its element's sites in the structure's order.", "Spin–orbit coupling is left out, which can move the gradients at and beside Ir. In our tests it moved some heavy elements' by next to nothing, and Bi's in Bi₂Se₃ by over half."], "caution": "Some of these results are doubtful; see the notes after them.", "structure": {"cell": {"a": 7.189, "b": 9.832, "c": 5.648}, "sites": [["La", "4e", 0, 0.25, 0.7221], ["Ir", "4c", 0.25, 0.25, 0.25], ["Ir", "8f", 0.2798, 0, 0], ["Si", "8h", 0, 0.0786, 0.2025]], "relaxed_in": "r²SCAN", "starting_structure": "a calculated one from the Open Quantum Materials Database"}, "values": {"sites": {"La": {"Vzz_1e21_V_per_m2": 15.3, "asymmetry": 0.13, "isotope": "139La", "quadrupole_coupling_size_MHz": 76.3, "highest_NQR_line_MHz": 16.3}, "Ir1": {"Vzz_1e21_V_per_m2": 9.17, "asymmetry": 0.07, "Vzz_axis": "along a", "isotope": "191Ir", "quadrupole_coupling_size_MHz": 181, "highest_NQR_line_MHz": 90.5}, "Ir2": {"Vzz_1e21_V_per_m2": -6.78, "asymmetry": 0.13, "Vzz_axis": "along a", "isotope": "191Ir", "quadrupole_coupling_size_MHz": 134, "highest_NQR_line_MHz": 67.1}, "Si": {"Vzz_1e21_V_per_m2": -2.9, "asymmetry": 0.85}}}, "ground_state": {"method": "r²SCAN", "program": "our DFT code", "energy_above_hull_meV_per_atom": 0, "magnetic_order": "none"}, "notes_on_the_results": {"notes": ["At Ir2, a coarser mesh of k-points changes the gradient by 6%.", "By Löwdin's projections in our DFT code, Ir1's d orbitals hold 8.11 electrons, and dxy + dx²−y² − (dxz + dyz)/2 − dz² is −0.10, with z along the axis of Vzz; Ir2's d orbitals hold 8.08 electrons, and dxy + dx²−y² − (dxz + dyz)/2 − dz² is −0.02, with z along the axis of Vzz. These counts move charge from anions to cations, so they compare only between sites with like neighbours, and to about 0.03 electron. A positive imbalance makes Vzz more positive, but uneven p orbitals, which aren't counted, often outweigh it.", "The gradient at Ir1 and Ir2 is less sure than the known error says.", "At La and Si, a coarser mesh of k-points may change the gradient by up to a quarter, or by 0.04 × 10²¹ V/m² where it is small.", "Where the asymmetry is near 1, Vzz's sign and axis say little.", "The remaining notes are on the crystal's structure and ground state.", "An estimate puts this formula's other structure higher. It rests on a stored DFT result in ABINIT's r²SCAN, shifted by a fit to the scale of our DFT code's r²SCAN. Only the shift depends on a structure that a learned potential relaxed."]}, "run_times": {"this_property": ["Our DFT code, r²SCAN single point with electric field gradients (12 atoms, 1,152 k-points): 3.2 min on 4 vCPUs (Intel Xeon).", "Our DFT code, r²SCAN single point with electric field gradients on a coarser k-mesh as a check (12 atoms, 576 k-points): 34 s on 4 vCPUs (Intel Xeon).", "Our DFT code, r²SCAN single point (12 atoms, 576 k-points): 13 s on 16 vCPUs (AMD EPYC).", "Together these used 18 vCPU-minutes."]}}